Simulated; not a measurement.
{"material": "Rh₃Se₈ on GaN(000-1)", "family": "contacts to nitride semiconductors", "design": {"semiconductor": "GaN", "face": "(000-1)", "contact": "Rh3Se8"}, "name": "Rh₃Se₈ on GaN(000-1)", "semiconductor": "GaN", "semiconductor_face": "(000-1)", "contact": "Rh3Se8", "contact_structure": "relaxed from COD 9008145", "contact_space_group": "R-3", "spin": "none, so any magnetic order is left out", "terminating_element": null, "segregated_element": null, "method": "Periodic cells of alternating semiconductor and contact, each with two interfaces and its own orientation of the contact, which takes the strain. The learned potential PET-MAD chose each cell's endings and arrangement. Our DFT code then relaxed all but the semiconductor's middle in r²SCAN (PAW, 480 eV). A barrier joins r²SCAN's Fermi level to the bulk's HSE06 band edges through the electrostatic potential in that middle, with spin–orbit coupling in the valence edge. It is the named face's, and the interface energy is the mean of that face's and the opposite one's. The interface energy is against the bulk semiconductor and the strained contact, whose strain energy is the learned potential's, at the chemical potentials given, which are in the middle of any range that is left free, and against the pure element for any added atoms. That with no reservoir has each cell at the potentials that favour it least, of those that the two crystals allow. A relaxation has settled once its forces are under 0.12 eV/Å and the next step promises under 0.03 eV, or once they are under 0.35 eV/Å and two steps have gained under 0.03 eV.", "check_against_measurements": {"summary": "This method failed its comparison with measurements on such contacts. Against published electron barriers of 13 contacts on GaN and AlN, it was 1.16 eV off (root mean square), though studies of n-type and p-type layers differ by more than that among themselves. Within one study, the difference between two contacts was 1.00 eV off, which is worse than the 0.42 eV of predicting none. AlGaN₂, BN, most compounds and interface energies are unchecked. That comparison came before the search was made to favour stoichiometric faces, and a rerun of most of its cases was still worse than predicting none. The calculated gaps of GaN and AlN are 3.15 and 5.61 eV, against a measured 3.43 (Liu et al., MRS Proceedings) and 6.02 (Physical Review B 82, 075208, 2010). So these values are this method's, and aren't known to be a real contact's.", "properties": {}}, "notes": ["on this polar face the barrier is rough, as the potential's slope in the semiconductor's middle is followed in a straight line to the face", "every interface is clean and at 0 K; the search lets the outer 3 to 4 Å of each crystal mix, which for a reactive metal can take up most or all of the contact, as that may be only 11 Å thick", "the search is short and can miss the lowest arrangement, and the barriers have no image lowering or band bending", "the k-mesh is shifted to leave out the zone's centre, so states at a band's very edge aren't sampled; a negative barrier means that the Fermi level lies in the band, and its size is rough", "VASP supplied the band edges' small steps from the k-mesh to the true extrema, and the spin–orbit shift", "in choosing the cells, any more or less N than a stoichiometric face has was priced at whichever end of the semiconductor's range of chemical potentials favours it least", "the search could add or remove outer atoms, so the element that meets the contact needn't be the one that usually ends this face"], "caution": "Some of these results are doubtful; see the notes after them.", "electron_barrier_eV": 2.51, "hole_barrier_eV": 0.64, "hse06_band_gap_eV": 3.15, "interface_energy_J_per_m2": 1.52, "interface_energy_with_no_reservoir_J_per_m2": 1.73, "values_are": "means over the cells", "cells_without_a_result": 0, "barrier_standard_error_eV": 0.28, "barrier_standard_error_is": "from these cells' scatter", "chemical_potentials_against_the_elements_eV": {"Ga": -0.65, "N": -0.65, "Rh": -0.84, "Se": -0.31}, "cells": [{"contact_face": "(02-21)", "contact_strains_percent": [0.1, -1.5], "area_angstrom2": 61.6, "formula": "Ga66N63Rh12Se34", "electron_barrier_eV": 2.72, "hole_barrier_eV": 0.43, "interface_energy_J_per_m2": 1.25, "rough_electron_barrier_at_the_opposite_face_eV": -0.16, "k_mesh": [4, 4, 1], "largest_force_eV_per_angstrom": 0.031, "relaxation_settled": true, "thickest_mixed_layer_angstrom": 0.0, "contact_atoms": 46, "contact_atoms_over_3.6_angstrom_from_the_semiconductors": 34, "structure_from_the_learned_potential": {"lattice_angstrom": [[6.377, 5.523, 0.0], [-7.971, 2.761, 0.0], [-1.284, 0.329, 39.916]], "species": ["Se", "Se", "Se", "Se", "Rh", "Rh", "Rh", "Se", "Se", "Se", "Se", "Se", "Ga", "Ga", "Ga", "Ga", "Ga", "Ga", "Ga", "N", "N", "N", "N", "N", "N", "N", "Ga", "Ga", "Ga", "Ga", "Ga", "Ga", "Ga", "N", "N", "N", "N", "N", "N", "N", "Ga", "Ga", "Ga", "Ga", "Ga", "Ga", "Ga", "N", "N", "N", "N", "N", "N", "N", "Ga", "Ga", "Ga", "Ga", "Ga", "Ga", "Ga", "N", "N", "N", "N", "N", "N", "N", "Ga", "Ga", "Ga", "Ga", "Ga", "Ga", "Ga", "N", "N", "N", "N", "N", "N", "N", "Ga", "Ga", "Ga", "Ga", "Ga", "Ga", "Ga", "N", "N", "N", "N", "N", "N", "N", "Ga", "Ga", "Ga", "Ga", "Ga", "Ga", "Ga", "N", "N", "N", "N", "N", "N", "N", "Ga", "Ga", "Ga", "Ga", "Ga", "Ga", "N", "N", "N", "N", "N", "Ga", "N", "N", "Ga", "Ga", "Ga", "Ga", "Ga", "N", "Ga", "Ga", "N", "N", "N", "N", "N", "N", "Ga", "Ga", "Ga", "Se", "Se", "Se", "Se", "Se", "Rh", "Rh", "Rh", "Se", "Se", "Se", "Se", "Se", "Se", "Se", "Se", "Rh", "Rh", "Rh", "Se", "Se", "Se", "Se", "Se", "Se", "Se", "Se", "Rh", "Rh", "Rh", "Se", "Se", "Se", "Se"], "cartesian_positions_angstrom": [[-1.568, 4.147, -15.749], [2.013, 4.966, -15.717], [0.993, 1.488, -15.724], [5.312, 4.497, -15.089], [0.432, 3.539, -14.4], [-0.326, 7.677, -14.438], [3.652, 6.281, -14.417], [-4.436, 2.539, -13.408], [-0.548, 5.529, -13.107], [-0.91, 1.898, -13.013], [2.278, 2.869, -12.964], [3.788, 4.69, -12.619], [-4.753, 2.699, -10.934], [-1.567, 2.751, -10.785], [0.01, 5.527, -10.781], [1.606, 2.773, -10.64], [3.165, 5.5, -10.484], [-0.029, 0.053, -10.569], [-3.196, 5.544, -10.448], [-3.182, 3.666, -10.189], [-6.34, 3.65, -10.165], [-0.002, 3.69, -10.093], [1.573, 6.45, -10.082], [-1.59, 6.479, -10.086], [-1.611, 0.945, -9.994], [3.176, 3.642, -9.898], [-0.006, 3.684, -8.106], [1.579, 6.45, -8.095], [-3.187, 3.653, -8.121], [-6.356, 3.672, -8.118], [-1.593, 0.93, -8.026], [-1.579, 6.447, -8.057], [3.176, 3.668, -7.962], [-7.955, 2.764, -7.482], [-3.17, 5.497, -7.484], [-4.777, 2.763, -7.494], [3.177, 5.533, -7.456], [-1.596, 2.774, -7.478], [1.566, 2.737, -7.467], [0.003, 5.518, -7.48], [-4.78, 2.763, -5.506], [-3.179, 5.511, -5.492], [-1.594, 2.769, -5.498], [0.005, 5.52, -5.499], [0.008, 0.0, -5.494], [1.581, 2.751, -5.49], [3.184, 5.531, -5.482], [-6.373, 3.676, -4.882], [3.188, 3.676, -4.897], [-3.19, 3.676, -4.883], [-1.592, 6.441, -4.889], [-1.589, 0.923, -4.889], [-0.002, 3.683, -4.881], [1.59, 6.448, -4.883], [-6.377, 3.682, -2.917], [3.188, 3.682, -2.917], [-3.188, 3.682, -2.917], [-1.594, 6.443, -2.917], [-1.594, 0.92, -2.917], [0.0, 3.682, -2.917], [1.594, 6.443, -2.917], [-4.783, 2.761, -2.277], [-3.188, 5.522, -2.277], [-1.594, 2.761, -2.277], [0.0, 5.522, -2.277], [0.0, 0.0, -2.277], [1.594, 2.761, -2.277], [3.188, 5.522, -2.277], [-4.783, 2.761, -0.32], [-3.188, 5.522, -0.32], [-1.594, 2.761, -0.32], [0.0, 5.522, -0.32], [0.0, 0.0, -0.32], [1.594, 2.761, -0.32], [3.188, 5.522, -0.32], [-6.377, 3.682, 0.32], [3.188, 3.682, 0.32], [-3.188, 3.682, 0.32], [-1.594, 6.443, 0.32], [-1.594, 0.92, 0.32], [0.0, 3.682, 0.32], [1.594, 6.443, 0.32], [-6.377, 3.682, 2.277], [3.188, 3.682, 2.277], [-3.188, 3.682, 2.277], [-1.594, 6.443, 2.277], [-1.594, 0.92, 2.277], [0.0, 3.682, 2.277], [1.594, 6.443, 2.277], [-4.783, 2.761, 2.917], [-3.188, 5.522, 2.917], [-1.594, 2.761, 2.917], [0.0, 5.522, 2.917], [0.0, 0.0, 2.917], [1.594, 2.761, 2.917], [3.188, 5.522, 2.917], [-4.775, 2.768, 4.882], [-3.189, 5.515, 4.872], [-1.601, 2.775, 4.878], [-0.005, 5.528, 4.871], [0.002, 0.002, 4.87], [1.596, 2.756, 4.879], [3.193, 5.524, 4.874], [-6.379, 3.672, 5.504], [3.197, 3.68, 5.495], [-3.188, 3.69, 5.544], [-1.606, 6.445, 5.505], [-1.589, 0.931, 5.493], [0.001, 3.688, 5.49], [1.591, 6.441, 5.487], [3.206, 3.671, 7.454], [0.006, 3.692, 7.446], [1.588, 6.458, 7.441], [-1.568, 0.948, 7.448], [-1.643, 6.452, 7.465], [-6.369, 3.642, 7.477], [1.601, 2.752, 8.009], [3.204, 5.534, 8.011], [-0.033, 5.547, 8.054], [6.356, 5.511, 8.111], [-4.776, 2.731, 8.108], [-3.191, 3.694, 7.547], [-1.561, 2.775, 8.111], [-3.201, 5.549, 8.204], [3.23, 5.559, 9.92], [1.602, 2.624, 9.942], [-0.058, 5.571, 9.984], [-7.926, 2.786, 10.098], [-1.538, 2.854, 10.093], [-3.178, 3.66, 10.599], [-4.787, 2.718, 10.144], [-3.263, 5.524, 10.268], [-6.358, 3.642, 10.607], [0.126, 3.744, 10.64], [1.61, 6.3, 10.682], [-1.59, 0.951, 10.647], [3.061, 3.756, 10.689], [-1.602, 6.474, 10.865], [1.603, 4.504, 11.777], [-1.775, 1.151, 12.521], [-1.368, 6.565, 12.801], [-3.691, 2.602, 12.946], [0.13, 1.886, 13.725], [0.688, 5.357, 13.81], [-2.728, 4.56, 13.881], [3.982, 4.969, 14.108], [-1.632, 7.949, 14.947], [2.376, 6.694, 15.074], [-0.737, 3.829, 15.15], [-5.647, 2.941, 15.533], [-1.309, 5.938, 16.379], [-2.344, 2.435, 16.383], [1.284, 3.236, 16.435], [-3.505, 5.518, 17.185], [1.969, 5.37, 17.202], [-0.85, 0.677, 17.202], [-5.612, 2.934, 17.947], [0.78, 2.015, 18.544], [-3.215, 3.42, 18.517], [3.981, 4.797, 18.555], [-0.81, 3.882, 19.09], [2.413, 3.37, 19.872], [-1.942, 6.947, 19.871], [-2.909, 1.34, 19.876], [1.262, 6.433, 20.68], [0.342, 0.78, 20.687], [-4.034, 4.366, 20.687], [-0.82, 3.838, 21.481], [-2.395, 5.703, 22.009], [1.578, 4.336, 22.025], [-5.598, 2.958, 22.038], [3.992, 4.834, 22.463], [-0.773, 7.072, 23.387], [-3.616, 2.366, 23.421], [1.904, 2.262, 23.395]]}, "structure_relaxed_in_r2scan": {"lattice_angstrom": [[6.377, 5.523, 0.0], [-7.971, 2.761, 0.0], [-1.284, 0.312, 39.952]], "species": ["Se", "Se", "Se", "Se", "Rh", "Rh", "Rh", "Se", "Se", "Se", "Se", "Se", "Ga", "Ga", "Ga", "Ga", "Ga", "Ga", "Ga", "N", "N", "N", "N", "N", "N", "N", "Ga", "Ga", "Ga", "Ga", "Ga", "Ga", "Ga", "N", "N", "N", "N", "N", "N", "N", "Ga", "Ga", "Ga", "Ga", "Ga", "Ga", "Ga", "N", "N", "N", "N", "N", "N", "N", "Ga", "Ga", "Ga", "Ga", "Ga", "Ga", "Ga", "N", "N", "N", "N", "N", "N", "N", "Ga", "Ga", "Ga", "Ga", "Ga", "Ga", "Ga", "N", "N", "N", "N", "N", "N", "N", "Ga", "Ga", "Ga", "Ga", "Ga", "Ga", "Ga", "N", "N", "N", "N", "N", "N", "N", "Ga", "Ga", "Ga", "Ga", "Ga", "Ga", "Ga", "N", "N", "N", "N", "N", "N", "N", "Ga", "Ga", "Ga", "Ga", "Ga", "Ga", "N", "N", "N", "N", "N", "Ga", "N", "N", "Ga", "Ga", "Ga", "Ga", "Ga", "N", "Ga", "Ga", "N", "N", "N", "N", "N", "N", "Ga", "Ga", "Ga", "Se", "Se", "Se", "Se", "Se", "Rh", "Rh", "Rh", "Se", "Se", "Se", "Se", "Se", "Se", "Se", "Se", "Rh", "Rh", "Rh", "Se", "Se", "Se", "Se", "Se", "Se", "Se", "Se", "Rh", "Rh", "Rh", "Se", "Se", "Se", "Se"], "cartesian_positions_angstrom": [[-1.583, 4.165, -15.782], [2.001, 4.969, -15.738], [0.965, 1.488, -15.699], [5.301, 4.502, -15.072], [0.404, 3.567, -14.414], [-0.35, 7.68, -14.362], [3.626, 6.294, -14.425], [-4.443, 2.541, -13.394], [-0.58, 5.518, -13.09], [-0.95, 1.93, -13.002], [2.224, 2.843, -12.984], [3.785, 4.698, -12.626], [-4.758, 2.704, -10.928], [-1.568, 2.752, -10.777], [0.008, 5.525, -10.783], [1.612, 2.768, -10.649], [3.181, 5.505, -10.494], [-0.029, 0.059, -10.748], [-3.186, 5.562, -10.5], [-3.184, 3.68, -10.175], [-6.347, 3.647, -10.155], [0.002, 3.689, -10.082], [1.579, 6.448, -10.077], [-1.583, 6.491, -10.087], [-1.596, 0.943, -9.994], [3.178, 3.644, -9.898], [-0.005, 3.685, -8.114], [1.583, 6.452, -8.106], [-3.187, 3.662, -8.139], [-6.364, 3.666, -8.15], [-1.581, 0.927, -8.054], [-1.579, 6.46, -8.093], [3.178, 3.665, -7.978], [-7.951, 2.764, -7.469], [-3.164, 5.502, -7.476], [-4.777, 2.768, -7.492], [3.181, 5.533, -7.451], [-1.599, 2.775, -7.475], [1.567, 2.733, -7.463], [0.002, 5.523, -7.478], [-4.781, 2.765, -5.515], [-3.176, 5.512, -5.5], [-1.596, 2.768, -5.506], [0.003, 5.522, -5.508], [0.009, -0.0, -5.501], [1.581, 2.748, -5.498], [3.186, 5.53, -5.489], [-6.372, 3.676, -4.879], [3.189, 3.676, -4.895], [-3.19, 3.678, -4.882], [-1.591, 6.442, -4.885], [-1.588, 0.924, -4.887], [-0.002, 3.684, -4.883], [1.59, 6.449, -4.884], [-6.377, 3.682, -2.917], [3.188, 3.682, -2.917], [-3.188, 3.682, -2.917], [-1.594, 6.443, -2.917], [-1.594, 0.92, -2.917], [0.0, 3.682, -2.917], [1.594, 6.443, -2.917], [-4.783, 2.761, -2.277], [-3.188, 5.522, -2.277], [-1.594, 2.761, -2.277], [0.0, 5.522, -2.277], [0.0, 0.0, -2.277], [1.594, 2.761, -2.277], [3.188, 5.522, -2.277], [-4.783, 2.761, -0.32], [-3.188, 5.522, -0.32], [-1.594, 2.761, -0.32], [0.0, 5.522, -0.32], [0.0, 0.0, -0.32], [1.594, 2.761, -0.32], [3.188, 5.522, -0.32], [-6.377, 3.682, 0.32], [3.188, 3.682, 0.32], [-3.188, 3.682, 0.32], [-1.594, 6.443, 0.32], [-1.594, 0.92, 0.32], [0.0, 3.682, 0.32], [1.594, 6.443, 0.32], [-6.377, 3.682, 2.277], [3.188, 3.682, 2.277], [-3.188, 3.682, 2.277], [-1.594, 6.443, 2.277], [-1.594, 0.92, 2.277], [0.0, 3.682, 2.277], [1.594, 6.443, 2.277], [-4.783, 2.761, 2.917], [-3.188, 5.522, 2.917], [-1.594, 2.761, 2.917], [0.0, 5.522, 2.917], [0.0, 0.0, 2.917], [1.594, 2.761, 2.917], [3.188, 5.522, 2.917], [-4.773, 2.766, 4.89], [-3.19, 5.513, 4.88], [-1.601, 2.774, 4.886], [-0.005, 5.528, 4.879], [0.001, 0.0, 4.878], [1.596, 2.754, 4.888], [3.194, 5.522, 4.882], [-6.376, 3.67, 5.5], [3.196, 3.678, 5.493], [-3.186, 3.689, 5.545], [-1.606, 6.444, 5.5], [-1.587, 0.932, 5.49], [0.001, 3.688, 5.488], [1.594, 6.441, 5.483], [3.207, 3.669, 7.457], [0.007, 3.688, 7.449], [1.589, 6.455, 7.441], [-1.568, 0.948, 7.45], [-1.643, 6.45, 7.464], [-6.366, 3.641, 7.476], [1.603, 2.748, 8.008], [3.204, 5.534, 8.007], [-0.03, 5.545, 8.047], [6.36, 5.511, 8.104], [-4.775, 2.729, 8.109], [-3.188, 3.693, 7.557], [-1.558, 2.774, 8.115], [-3.2, 5.548, 8.2], [3.234, 5.558, 9.917], [1.604, 2.615, 9.947], [-0.063, 5.568, 9.975], [-7.925, 2.785, 10.092], [-1.539, 2.855, 10.102], [-3.18, 3.66, 10.61], [-4.788, 2.716, 10.147], [-3.266, 5.52, 10.264], [-6.359, 3.636, 10.626], [0.128, 3.742, 10.642], [1.609, 6.296, 10.679], [-1.587, 0.95, 10.649], [3.063, 3.755, 10.688], [-1.601, 6.473, 10.857], [1.597, 4.518, 11.754], [-1.786, 1.144, 12.516], [-1.352, 6.601, 12.783], [-3.702, 2.59, 12.98], [0.117, 1.892, 13.74], [0.69, 5.36, 13.813], [-2.701, 4.562, 13.874], [3.981, 4.965, 14.138], [-1.638, 7.964, 14.964], [2.381, 6.701, 15.091], [-0.747, 3.832, 15.17], [-5.648, 2.939, 15.547], [-1.308, 5.943, 16.388], [-2.352, 2.437, 16.386], [1.272, 3.238, 16.461], [-3.513, 5.51, 17.211], [1.974, 5.374, 17.229], [-0.859, 0.67, 17.212], [-5.609, 2.929, 17.971], [0.773, 2.01, 18.561], [-3.218, 3.405, 18.538], [3.984, 4.782, 18.575], [-0.825, 3.862, 19.095], [2.416, 3.351, 19.881], [-1.944, 6.926, 19.898], [-2.906, 1.32, 19.892], [1.25, 6.423, 20.705], [0.34, 0.772, 20.706], [-4.046, 4.355, 20.692], [-0.814, 3.838, 21.5], [-2.392, 5.69, 22.018], [1.57, 4.326, 22.03], [-5.606, 2.936, 22.049], [3.978, 4.817, 22.5], [-0.793, 7.069, 23.416], [-3.647, 2.339, 23.454], [1.882, 2.239, 23.408]]}}, {"contact_face": "(02-21)", "contact_strains_percent": [0.1, -1.5], "area_angstrom2": 61.6, "formula": "Ga59N56Rh9Se29", "electron_barrier_eV": 1.69, "hole_barrier_eV": 1.47, "interface_energy_J_per_m2": 1.41, "rough_electron_barrier_at_the_opposite_face_eV": -0.28, "k_mesh": [4, 4, 1], "largest_force_eV_per_angstrom": 0.116, "relaxation_settled": true, "thickest_mixed_layer_angstrom": 0.1, "contact_atoms": 38, "contact_atoms_over_3.6_angstrom_from_the_semiconductors": 24, "structure_from_the_learned_potential": {"lattice_angstrom": [[-7.971, -2.761, 0.0], [-1.594, -8.284, 0.0], [-4.406, -0.746, 34.697]], "species": ["Se", "Rh", "Rh", "Rh", "Se", "Se", "Se", "Se", "Se", "Se", "Se", "Ga", "Ga", "Ga", "Ga", "Ga", "Ga", "Ga", "N", "N", "N", "N", "N", "N", "N", "Ga", "Ga", "Ga", "Ga", "Ga", "Ga", "Ga", "N", "N", "N", "N", "N", "N", "N", "Ga", "Ga", "Ga", "Ga", "Ga", "Ga", "Ga", "N", "N", "N", "N", "N", "N", "N", "Ga", "Ga", "Ga", "Ga", "Ga", "Ga", "Ga", "N", "N", "N", "N", "N", "N", "N", "Ga", "Ga", "Ga", "Ga", "Ga", "Ga", "Ga", "N", "N", "N", "N", "N", "N", "N", "Ga", "Ga", "Ga", "Ga", "Ga", "Ga", "Ga", "N", "N", "N", "N", "N", "N", "N", "Ga", "Ga", "Ga", "Ga", "Ga", "Ga", "Ga", "N", "N", "N", "N", "N", "N", "N", "Ga", "Ga", "Ga", "Ga", "Ga", "Ga", "Ga", "N", "N", "N", "N", "N", "N", "N", "Ga", "Ga", "Ga", "Se", "Se", "Se", "Se", "Se", "Se", "Rh", "Rh", "Rh", "Se", "Se", "Se", "Se", "Se", "Se", "Se", "Se", "Rh", "Rh", "Rh", "Se", "Se", "Se", "Se", "Se", "Se", "Se"], "cartesian_positions_angstrom": [[-8.295, -8.19, -15.327], [-2.684, -4.967, -14.796], [-5.858, -2.187, -14.717], [-1.823, -0.842, -14.67], [-4.692, -4.079, -13.655], [-1.924, -2.948, -13.281], [-7.74, -3.183, -13.283], [-6.725, -5.478, -13.218], [-4.684, -7.789, -13.002], [-2.546, -6.268, -12.805], [-6.794, -9.291, -12.667], [-1.625, -2.783, -10.761], [-6.388, -5.524, -10.73], [-4.791, -2.688, -10.748], [-4.741, -8.278, -10.602], [-3.17, -5.52, -10.612], [-7.949, -8.325, -10.629], [-0.002, -0.024, -10.611], [-4.787, -4.566, -10.155], [-8.0, -4.632, -10.103], [-1.556, -4.596, -10.076], [-6.365, -7.351, -10.058], [-3.177, -1.848, -10.069], [-8.0, -10.158, -9.997], [-3.161, -7.37, -9.988], [-4.788, -4.59, -8.115], [-7.982, -4.616, -8.091], [-3.186, -1.85, -8.081], [-1.58, -4.598, -8.076], [-6.374, -7.359, -8.071], [-7.977, -10.14, -8.036], [-3.18, -7.37, -8.027], [-3.192, -5.511, -7.493], [-6.374, -5.515, -7.494], [-7.968, -8.288, -7.47], [-4.777, -2.768, -7.473], [-4.788, -8.292, -7.47], [-1.595, -2.766, -7.472], [-0.001, -0.024, -7.45], [-7.97, -8.283, -5.493], [-6.374, -5.52, -5.507], [-4.778, -2.765, -5.497], [-4.786, -8.287, -5.494], [-3.19, -5.517, -5.505], [-1.592, -2.762, -5.496], [0.001, -0.008, -5.483], [-1.596, -4.604, -4.884], [-7.969, -4.61, -4.879], [-7.968, -10.127, -4.883], [-6.377, -7.36, -4.885], [-4.783, -4.604, -4.884], [-3.187, -1.843, -4.881], [-3.19, -7.361, -4.887], [-1.594, -4.602, -2.917], [-7.971, -4.602, -2.917], [-7.971, -10.125, -2.917], [-6.377, -7.363, -2.917], [-4.783, -4.602, -2.917], [-3.188, -1.841, -2.917], [-3.188, -7.363, -2.917], [-7.971, -8.284, -2.277], [-6.377, -5.522, -2.277], [-4.783, -2.761, -2.277], [-4.783, -8.284, -2.277], [-3.188, -5.522, -2.277], [-1.594, -2.761, -2.277], [0.0, 0.0, -2.277], [-7.971, -8.284, -0.32], [-6.377, -5.522, -0.32], [-4.783, -2.761, -0.32], [-4.783, -8.284, -0.32], [-3.188, -5.522, -0.32], [-1.594, -2.761, -0.32], [0.0, 0.0, -0.32], [-1.594, -4.602, 0.32], [-7.971, -4.602, 0.32], [-7.971, -10.125, 0.32], [-6.377, -7.363, 0.32], [-4.783, -4.602, 0.32], [-3.188, -1.841, 0.32], [-3.188, -7.363, 0.32], [-1.594, -4.602, 2.277], [-7.971, -4.602, 2.277], [-7.971, -10.125, 2.277], [-6.377, -7.363, 2.277], [-4.783, -4.602, 2.277], [-3.188, -1.841, 2.277], [-3.188, -7.363, 2.277], [-7.971, -8.284, 2.917], [-6.377, -5.522, 2.917], [-4.783, -2.761, 2.917], [-4.783, -8.284, 2.917], [-3.188, -5.522, 2.917], [-1.594, -2.761, 2.917], [0.0, 0.0, 2.917], [-7.966, -8.236, 4.855], [-6.364, -5.514, 4.881], [-4.762, -2.778, 4.843], [-4.782, -8.27, 4.899], [-3.175, -5.52, 4.919], [-1.593, -2.784, 4.875], [-0.05, -0.01, 4.838], [-1.565, -4.6, 5.578], [-7.978, -4.602, 5.534], [-7.993, -10.123, 5.345], [-6.386, -7.339, 5.545], [-4.792, -4.587, 5.533], [-3.179, -1.857, 5.481], [-3.178, -7.366, 5.538], [-7.995, -4.646, 7.465], [-3.198, -1.804, 7.426], [-4.731, -4.55, 7.522], [-8.014, -10.139, 7.194], [-1.586, -4.688, 7.594], [-6.341, -7.372, 7.541], [-3.283, -7.302, 7.557], [0.022, -0.008, 8.07], [-4.789, -8.309, 8.034], [-3.205, -5.496, 8.077], [-7.897, -8.416, 8.156], [-4.855, -2.659, 8.028], [-1.599, -2.775, 8.189], [-6.378, -5.475, 8.189], [-5.459, -1.406, 9.458], [-1.972, -2.738, 10.07], [-6.402, -5.015, 10.049], [-3.549, -0.979, 10.754], [-7.586, -2.779, 9.962], [-2.174, -5.089, 10.938], [-6.688, -6.786, 11.688], [-4.368, -4.224, 11.68], [-1.398, -2.305, 12.464], [-8.774, -7.359, 12.99], [-3.812, -2.034, 12.978], [-4.78, -6.122, 13.135], [-7.902, -9.795, 13.354], [-2.746, -5.427, 14.351], [-6.405, -4.784, 14.363], [-5.015, -8.269, 14.314], [-1.209, -0.37, 15.164], [-7.834, -6.531, 15.151], [-3.488, -3.216, 15.17], [-7.909, -9.816, 15.799], [-1.519, -2.469, 16.517], [-2.304, -6.602, 16.484], [-5.531, -3.819, 16.45], [-4.717, -6.153, 16.997], [-7.522, -4.464, 17.814], [-3.144, -1.168, 17.876], [-1.816, -4.567, 17.884], [-7.576, -7.784, 18.619], [-4.678, -2.863, 18.58], [-9.844, -10.53, 18.68]]}, "structure_relaxed_in_r2scan": {"lattice_angstrom": [[-7.971, -2.761, 0.0], [-1.594, -8.284, 0.0], [-4.414, -0.784, 34.773]], "species": ["Se", "Rh", "Rh", "Rh", "Se", "Se", "Se", "Se", "Se", "Se", "Se", "Ga", "Ga", "Ga", "Ga", "Ga", "Ga", "Ga", "N", "N", "N", "N", "N", "N", "N", "Ga", "Ga", "Ga", "Ga", "Ga", "Ga", "Ga", "N", "N", "N", "N", "N", "N", "N", "Ga", "Ga", "Ga", "Ga", "Ga", "Ga", "Ga", "N", "N", "N", "N", "N", "N", "N", "Ga", "Ga", "Ga", "Ga", "Ga", "Ga", "Ga", "N", "N", "N", "N", "N", "N", "N", "Ga", "Ga", "Ga", "Ga", "Ga", "Ga", "Ga", "N", "N", "N", "N", "N", "N", "N", "Ga", "Ga", "Ga", "Ga", "Ga", "Ga", "Ga", "N", "N", "N", "N", "N", "N", "N", "Ga", "Ga", "Ga", "Ga", "Ga", "Ga", "Ga", "N", "N", "N", "N", "N", "N", "N", "Ga", "Ga", "Ga", "Ga", "Ga", "Ga", "Ga", "N", "N", "N", "N", "N", "N", "N", "Ga", "Ga", "Ga", "Se", "Se", "Se", "Se", "Se", "Se", "Rh", "Rh", "Rh", "Se", "Se", "Se", "Se", "Se", "Se", "Se", "Se", "Rh", "Rh", "Rh", "Se", "Se", "Se", "Se", "Se", "Se", "Se"], "cartesian_positions_angstrom": [[-8.33, -8.166, -15.39], [-2.716, -4.941, -14.84], [-5.878, -2.154, -14.755], [-1.841, -0.832, -14.694], [-4.709, -4.038, -13.698], [-1.837, -2.948, -13.288], [-7.767, -3.136, -13.231], [-6.761, -5.486, -13.211], [-4.717, -7.808, -13.028], [-2.542, -6.206, -12.835], [-6.823, -9.29, -12.692], [-1.621, -2.776, -10.775], [-6.398, -5.526, -10.74], [-4.789, -2.689, -10.763], [-4.736, -8.268, -10.637], [-3.161, -5.524, -10.635], [-7.945, -8.329, -10.649], [0.005, -0.03, -10.671], [-4.784, -4.571, -10.151], [-7.998, -4.635, -10.078], [-1.552, -4.593, -10.072], [-6.361, -7.353, -10.053], [-3.177, -1.843, -10.072], [-7.995, -10.16, -9.993], [-3.157, -7.371, -9.992], [-4.787, -4.591, -8.132], [-7.981, -4.615, -8.104], [-3.184, -1.849, -8.098], [-1.577, -4.596, -8.093], [-6.372, -7.36, -8.086], [-7.977, -10.141, -8.053], [-3.176, -7.374, -8.05], [-3.19, -5.511, -7.49], [-6.371, -5.515, -7.485], [-7.966, -8.286, -7.464], [-4.774, -2.769, -7.471], [-4.785, -8.292, -7.465], [-1.595, -2.765, -7.465], [0.0, -0.023, -7.442], [-7.97, -8.284, -5.498], [-6.373, -5.52, -5.51], [-4.777, -2.767, -5.503], [-4.785, -8.288, -5.499], [-3.19, -5.518, -5.512], [-1.593, -2.763, -5.501], [0.001, -0.01, -5.487], [-1.596, -4.605, -4.883], [-7.968, -4.611, -4.877], [-7.967, -10.127, -4.882], [-6.376, -7.361, -4.883], [-4.782, -4.604, -4.882], [-3.187, -1.844, -4.88], [-3.189, -7.361, -4.885], [-1.594, -4.602, -2.917], [-7.971, -4.602, -2.917], [-7.971, -10.125, -2.917], [-6.377, -7.363, -2.917], [-4.783, -4.602, -2.917], [-3.188, -1.841, -2.917], [-3.188, -7.363, -2.917], [-7.971, -8.284, -2.277], [-6.377, -5.522, -2.277], [-4.783, -2.761, -2.277], [-4.783, -8.284, -2.277], [-3.188, -5.522, -2.277], [-1.594, -2.761, -2.277], [0.0, 0.0, -2.277], [-7.971, -8.284, -0.32], [-6.377, -5.522, -0.32], [-4.783, -2.761, -0.32], [-4.783, -8.284, -0.32], [-3.188, -5.522, -0.32], [-1.594, -2.761, -0.32], [0.0, 0.0, -0.32], [-1.594, -4.602, 0.32], [-7.971, -4.602, 0.32], [-7.971, -10.125, 0.32], [-6.377, -7.363, 0.32], [-4.783, -4.602, 0.32], [-3.188, -1.841, 0.32], [-3.188, -7.363, 0.32], [-1.594, -4.602, 2.277], [-7.971, -4.602, 2.277], [-7.971, -10.125, 2.277], [-6.377, -7.363, 2.277], [-4.783, -4.602, 2.277], [-3.188, -1.841, 2.277], [-3.188, -7.363, 2.277], [-7.971, -8.284, 2.917], [-6.377, -5.522, 2.917], [-4.783, -2.761, 2.917], [-4.783, -8.284, 2.917], [-3.188, -5.522, 2.917], [-1.594, -2.761, 2.917], [0.0, 0.0, 2.917], [-7.964, -8.237, 4.86], [-6.361, -5.517, 4.886], [-4.759, -2.779, 4.849], [-4.777, -8.271, 4.908], [-3.172, -5.52, 4.929], [-1.589, -2.784, 4.882], [-0.046, -0.011, 4.843], [-1.562, -4.599, 5.573], [-7.972, -4.604, 5.531], [-7.987, -10.124, 5.337], [-6.381, -7.342, 5.541], [-4.788, -4.588, 5.529], [-3.175, -1.856, 5.478], [-3.173, -7.367, 5.532], [-7.988, -4.646, 7.467], [-3.189, -1.8, 7.433], [-4.726, -4.552, 7.526], [-8.01, -10.142, 7.188], [-1.578, -4.685, 7.603], [-6.334, -7.377, 7.546], [-3.269, -7.301, 7.564], [0.029, -0.007, 8.056], [-4.777, -8.304, 8.035], [-3.198, -5.495, 8.073], [-7.89, -8.423, 8.139], [-4.849, -2.656, 8.017], [-1.594, -2.771, 8.189], [-6.372, -5.481, 8.191], [-5.47, -1.426, 9.455], [-1.974, -2.72, 10.077], [-6.375, -5.024, 10.051], [-3.586, -0.976, 10.766], [-7.586, -2.779, 9.949], [-2.132, -5.081, 10.924], [-6.704, -6.782, 11.699], [-4.36, -4.279, 11.659], [-1.402, -2.286, 12.499], [-8.806, -7.348, 12.986], [-3.812, -2.007, 12.99], [-4.82, -6.098, 13.174], [-7.895, -9.809, 13.383], [-2.773, -5.468, 14.32], [-6.457, -4.772, 14.428], [-5.045, -8.243, 14.318], [-1.243, -0.399, 15.193], [-7.876, -6.538, 15.192], [-3.502, -3.225, 15.185], [-7.926, -9.813, 15.834], [-1.561, -2.48, 16.544], [-2.324, -6.622, 16.484], [-5.546, -3.815, 16.488], [-4.735, -6.166, 16.998], [-7.549, -4.461, 17.84], [-3.163, -1.155, 17.93], [-1.838, -4.583, 17.885], [-7.604, -7.819, 18.662], [-4.68, -2.865, 18.628], [-9.87, -10.514, 18.701]]}}, {"contact_face": "(0001)", "contact_strains_percent": [-1.5, -1.5], "area_angstrom2": 61.6, "formula": "Ga63N63Rh12Se32", "electron_barrier_eV": 2.64, "hole_barrier_eV": 0.51, "interface_energy_J_per_m2": 1.72, "rough_electron_barrier_at_the_opposite_face_eV": -0.31, "k_mesh": [4, 4, 1], "largest_force_eV_per_angstrom": 0.06, "relaxation_settled": true, "thickest_mixed_layer_angstrom": 0.0, "contact_atoms": 44, "contact_atoms_over_3.6_angstrom_from_the_semiconductors": 29, "structure_from_the_learned_potential": {"lattice_angstrom": [[-7.971, -2.761, 0.0], [-1.594, -8.284, 0.0], [-1.591, -2.759, 37.822]], "species": ["Se", "Rh", "Rh", "Rh", "Se", "Se", "Se", "Se", "Se", "Se", "Se", "Ga", "Ga", "Ga", "Ga", "Ga", "Ga", "Ga", "N", "N", "N", "N", "N", "N", "N", "Ga", "Ga", "Ga", "Ga", "Ga", "Ga", "Ga", "N", "N", "N", "N", "N", "N", "N", "Ga", "Ga", "Ga", "Ga", "Ga", "Ga", "Ga", "N", "N", "N", "N", "N", "N", "N", "Ga", "Ga", "Ga", "Ga", "Ga", "Ga", "Ga", "N", "N", "N", "N", "N", "N", "N", "Ga", "Ga", "Ga", "Ga", "Ga", "Ga", "Ga", "N", "N", "N", "N", "N", "N", "N", "Ga", "Ga", "Ga", "Ga", "Ga", "Ga", "Ga", "N", "N", "N", "N", "N", "N", "N", "Ga", "Ga", "Ga", "Ga", "Ga", "Ga", "Ga", "N", "N", "N", "N", "N", "N", "N", "Ga", "Ga", "Ga", "Ga", "Ga", "Ga", "Ga", "N", "N", "N", "N", "N", "N", "N", "Ga", "Ga", "Ga", "Ga", "Ga", "Ga", "Ga", "N", "N", "N", "N", "N", "N", "N", "Se", "Rh", "Rh", "Rh", "Se", "Se", "Se", "Se", "Se", "Se", "Se", "Se", "Rh", "Rh", "Rh", "Se", "Se", "Se", "Se", "Se", "Se", "Se", "Se", "Rh", "Rh", "Rh", "Se", "Se", "Se", "Se", "Se", "Se", "Se"], "cartesian_positions_angstrom": [[-3.186, -1.836, -15.369], [-4.71, -3.762, -14.898], [-0.757, -2.194, -14.902], [-5.688, -7.839, -14.898], [-6.374, -5.52, -14.16], [-2.058, -8.393, -13.211], [-7.647, -8.626, -13.211], [-3.055, -5.053, -13.217], [-1.322, -3.426, -12.915], [-5.487, -2.651, -12.911], [-4.338, -7.722, -12.91], [-0.023, -0.011, -10.726], [-7.951, -8.306, -10.725], [-3.182, -5.501, -10.727], [-1.6, -2.778, -10.617], [-4.787, -2.752, -10.615], [-4.766, -8.288, -10.615], [-6.375, -5.526, -10.578], [-8.005, -10.128, -10.053], [-3.169, -7.337, -10.054], [-7.964, -4.607, -10.082], [-1.576, -4.637, -10.055], [-3.186, -1.846, -10.057], [-6.379, -7.362, -10.08], [-4.784, -4.611, -10.08], [-7.987, -10.126, -8.074], [-1.587, -4.621, -8.075], [-3.178, -7.353, -8.074], [-3.187, -1.844, -8.052], [-7.971, -4.599, -8.061], [-6.382, -7.371, -8.061], [-4.776, -4.609, -8.06], [-6.376, -5.526, -7.483], [-1.59, -2.772, -7.486], [-4.778, -8.281, -7.486], [-4.79, -2.765, -7.486], [-3.186, -5.521, -7.468], [-1.599, -8.289, -7.468], [-7.967, -8.292, -7.468], [-7.97, -8.286, -5.49], [-6.376, -5.524, -5.492], [-4.784, -2.761, -5.497], [-4.78, -8.283, -5.497], [-3.186, -5.522, -5.49], [-1.592, -2.765, -5.497], [-0.001, -0.001, -5.49], [-1.593, -4.603, -4.883], [-7.972, -4.605, -4.887], [-7.971, -10.127, -4.884], [-6.375, -7.365, -4.887], [-4.783, -4.602, -4.887], [-3.188, -1.842, -4.891], [-3.189, -7.364, -4.884], [-1.594, -4.602, -2.917], [-7.971, -4.602, -2.917], [-7.971, -10.125, -2.917], [-6.377, -7.363, -2.917], [-4.783, -4.602, -2.917], [-3.188, -1.841, -2.917], [-3.188, -7.363, -2.917], [-7.971, -8.284, -2.277], [-6.377, -5.522, -2.277], [-4.783, -2.761, -2.277], [-4.783, -8.284, -2.277], [-3.188, -5.522, -2.277], [-1.594, -2.761, -2.277], [0.0, 0.0, -2.277], [-7.971, -8.284, -0.32], [-6.377, -5.522, -0.32], [-4.783, -2.761, -0.32], [-4.783, -8.284, -0.32], [-3.188, -5.522, -0.32], [-1.594, -2.761, -0.32], [0.0, 0.0, -0.32], [-1.594, -4.602, 0.32], [-7.971, -4.602, 0.32], [-7.971, -10.125, 0.32], [-6.377, -7.363, 0.32], [-4.783, -4.602, 0.32], [-3.188, -1.841, 0.32], [-3.188, -7.363, 0.32], [-1.594, -4.602, 2.277], [-7.971, -4.602, 2.277], [-7.971, -10.125, 2.277], [-6.377, -7.363, 2.277], [-4.783, -4.602, 2.277], [-3.188, -1.841, 2.277], [-3.188, -7.363, 2.277], [-7.971, -8.284, 2.917], [-6.377, -5.522, 2.917], [-4.783, -2.761, 2.917], [-4.783, -8.284, 2.917], [-3.188, -5.522, 2.917], [-1.594, -2.761, 2.917], [0.0, 0.0, 2.917], [-7.97, -8.281, 4.874], [-6.386, -5.526, 4.881], [-4.782, -2.747, 4.881], [-4.777, -8.282, 4.875], [-3.177, -5.525, 4.881], [-1.595, -2.754, 4.875], [-0.002, -0.002, 4.874], [-1.584, -4.591, 5.506], [-7.979, -4.598, 5.51], [-7.984, -10.118, 5.505], [-6.375, -7.375, 5.506], [-4.783, -4.6, 5.46], [-3.182, -1.833, 5.51], [-3.186, -7.37, 5.51], [-4.783, -4.599, 7.402], [-6.361, -7.395, 7.476], [-8.009, -10.118, 7.475], [-1.572, -4.567, 7.476], [-3.183, -7.396, 7.487], [-3.16, -1.816, 7.487], [-8.004, -4.585, 7.488], [-3.181, -5.52, 7.988], [-4.787, -2.752, 7.988], [-6.382, -5.526, 7.99], [-1.602, -2.756, 8.163], [-4.778, -8.275, 8.162], [-7.969, -2.765, 8.162], [-7.972, -8.281, 8.142], [-3.13, -5.6, 9.898], [-4.74, -2.666, 9.898], [-6.477, -5.526, 9.9], [-7.971, -8.28, 10.128], [-4.742, -8.262, 10.241], [-0.004, -0.038, 10.242], [-1.629, -2.73, 10.244], [-4.782, -4.598, 10.36], [-7.934, -4.669, 10.735], [-3.144, -7.289, 10.735], [-3.272, -1.832, 10.736], [-1.666, -4.629, 10.699], [-6.368, -7.281, 10.7], [-7.908, -10.167, 10.7], [-4.777, -4.598, 12.187], [-5.493, -2.229, 12.652], [-2.364, -5.158, 12.655], [-6.467, -6.406, 12.658], [-7.964, -8.279, 13.11], [-7.502, -3.027, 13.806], [-4.772, -7.745, 13.806], [-2.051, -3.02, 13.806], [-3.282, -6.079, 14.716], [-4.238, -2.56, 14.714], [-6.806, -5.15, 14.718], [-7.965, -8.277, 15.555], [-5.56, -8.731, 15.994], [-0.803, -3.207, 15.997], [-1.591, -7.373, 15.999], [-1.588, -0.914, 16.475], [-6.29, -3.146, 17.352], [-5.275, -6.63, 17.353], [-2.764, -4.011, 17.356], [-6.438, -9.72, 18.147], [-7.478, -6.235, 18.149], [-2.006, -6.12, 18.15], [-1.589, -0.913, 19.01], [-7.172, -4.129, 19.497], [-3.985, -6.903, 19.5], [-3.177, -2.756, 19.501], [-4.776, -4.595, 19.991], [-1.488, -4.041, 20.83], [-8.496, -10.308, 20.832], [-5.941, -7.724, 20.834], [-7.957, -5.149, 21.636], [-2.707, -7.076, 21.636], [-3.664, -1.567, 21.641]]}, "structure_relaxed_in_r2scan": {"lattice_angstrom": [[-7.971, -2.761, 0.0], [-1.594, -8.284, 0.0], [-1.598, -2.746, 37.813]], "species": ["Se", "Rh", "Rh", "Rh", "Se", "Se", "Se", "Se", "Se", "Se", "Se", "Ga", "Ga", "Ga", "Ga", "Ga", "Ga", "Ga", "N", "N", "N", "N", "N", "N", "N", "Ga", "Ga", "Ga", "Ga", "Ga", "Ga", "Ga", "N", "N", "N", "N", "N", "N", "N", "Ga", "Ga", "Ga", "Ga", "Ga", "Ga", "Ga", "N", "N", "N", "N", "N", "N", "N", "Ga", "Ga", "Ga", "Ga", "Ga", "Ga", "Ga", "N", "N", "N", "N", "N", "N", "N", "Ga", "Ga", "Ga", "Ga", "Ga", "Ga", "Ga", "N", "N", "N", "N", "N", "N", "N", "Ga", "Ga", "Ga", "Ga", "Ga", "Ga", "Ga", "N", "N", "N", "N", "N", "N", "N", "Ga", "Ga", "Ga", "Ga", "Ga", "Ga", "Ga", "N", "N", "N", "N", "N", "N", "N", "Ga", "Ga", "Ga", "Ga", "Ga", "Ga", "Ga", "N", "N", "N", "N", "N", "N", "N", "Ga", "Ga", "Ga", "Ga", "Ga", "Ga", "Ga", "N", "N", "N", "N", "N", "N", "N", "Se", "Rh", "Rh", "Rh", "Se", "Se", "Se", "Se", "Se", "Se", "Se", "Se", "Rh", "Rh", "Rh", "Se", "Se", "Se", "Se", "Se", "Se", "Se", "Se", "Rh", "Rh", "Rh", "Se", "Se", "Se", "Se", "Se", "Se", "Se"], "cartesian_positions_angstrom": [[-3.176, -1.848, -15.347], [-4.705, -3.766, -14.879], [-0.748, -2.201, -14.883], [-5.68, -7.866, -14.879], [-6.371, -5.535, -14.105], [-2.041, -8.392, -13.195], [-7.631, -8.611, -13.205], [-3.062, -5.055, -13.212], [-1.322, -3.413, -12.91], [-5.491, -2.665, -12.912], [-4.343, -7.728, -12.91], [-0.028, -0.007, -10.728], [-7.95, -8.305, -10.73], [-3.182, -5.493, -10.732], [-1.586, -2.769, -10.619], [-4.794, -2.764, -10.621], [-4.779, -8.274, -10.62], [-6.375, -5.526, -10.819], [-8.003, -10.129, -10.042], [-3.176, -7.332, -10.043], [-7.951, -4.603, -10.08], [-1.575, -4.629, -10.044], [-3.189, -1.842, -10.053], [-6.386, -7.349, -10.077], [-4.792, -4.618, -10.08], [-7.987, -10.122, -8.086], [-1.59, -4.618, -8.087], [-3.178, -7.351, -8.086], [-3.189, -1.841, -8.07], [-7.956, -4.6, -8.101], [-6.386, -7.352, -8.1], [-4.788, -4.616, -8.101], [-6.377, -5.523, -7.465], [-1.586, -2.764, -7.482], [-4.785, -8.276, -7.482], [-4.789, -2.768, -7.481], [-3.192, -5.516, -7.461], [-1.599, -8.29, -7.462], [-7.965, -8.284, -7.461], [-7.969, -8.284, -5.498], [-6.377, -5.523, -5.5], [-4.785, -2.764, -5.507], [-4.784, -8.281, -5.507], [-3.19, -5.52, -5.498], [-1.591, -2.762, -5.507], [-0.002, -0.002, -5.499], [-1.593, -4.601, -4.884], [-7.971, -4.604, -4.883], [-7.971, -10.126, -4.884], [-6.375, -7.363, -4.883], [-4.784, -4.601, -4.882], [-3.188, -1.841, -4.892], [-3.19, -7.363, -4.884], [-1.594, -4.602, -2.917], [-7.971, -4.602, -2.917], [-7.971, -10.125, -2.917], [-6.377, -7.363, -2.917], [-4.783, -4.602, -2.917], [-3.188, -1.841, -2.917], [-3.188, -7.363, -2.917], [-7.971, -8.284, -2.277], [-6.377, -5.522, -2.277], [-4.783, -2.761, -2.277], [-4.783, -8.284, -2.277], [-3.188, -5.522, -2.277], [-1.594, -2.761, -2.277], [0.0, 0.0, -2.277], [-7.971, -8.284, -0.32], [-6.377, -5.522, -0.32], [-4.783, -2.761, -0.32], [-4.783, -8.284, -0.32], [-3.188, -5.522, -0.32], [-1.594, -2.761, -0.32], [0.0, 0.0, -0.32], [-1.594, -4.602, 0.32], [-7.971, -4.602, 0.32], [-7.971, -10.125, 0.32], [-6.377, -7.363, 0.32], [-4.783, -4.602, 0.32], [-3.188, -1.841, 0.32], [-3.188, -7.363, 0.32], [-1.594, -4.602, 2.277], [-7.971, -4.602, 2.277], [-7.971, -10.125, 2.277], [-6.377, -7.363, 2.277], [-4.783, -4.602, 2.277], [-3.188, -1.841, 2.277], [-3.188, -7.363, 2.277], [-7.971, -8.284, 2.917], [-6.377, -5.522, 2.917], [-4.783, -2.761, 2.917], [-4.783, -8.284, 2.917], [-3.188, -5.522, 2.917], [-1.594, -2.761, 2.917], [0.0, 0.0, 2.917], [-7.971, -8.282, 4.882], [-6.387, -5.527, 4.89], [-4.783, -2.749, 4.89], [-4.778, -8.284, 4.882], [-3.179, -5.527, 4.89], [-1.595, -2.755, 4.882], [-0.004, -0.002, 4.883], [-1.584, -4.592, 5.503], [-7.98, -4.597, 5.509], [-7.984, -10.119, 5.503], [-6.374, -7.375, 5.504], [-4.783, -4.601, 5.458], [-3.181, -1.834, 5.508], [-3.187, -7.371, 5.508], [-4.783, -4.6, 7.405], [-6.361, -7.394, 7.477], [-8.008, -10.12, 7.476], [-1.574, -4.569, 7.477], [-3.183, -7.396, 7.492], [-3.162, -1.817, 7.491], [-8.004, -4.587, 7.492], [-3.182, -5.521, 7.986], [-4.786, -2.752, 7.985], [-6.382, -5.526, 7.987], [-1.604, -2.757, 8.165], [-4.777, -8.275, 8.165], [-7.969, -2.767, 8.164], [-7.972, -8.281, 8.136], [-3.125, -5.594, 9.901], [-4.751, -2.666, 9.9], [-6.475, -5.536, 9.904], [-7.971, -8.28, 10.123], [-4.745, -8.261, 10.249], [-0.003, -0.04, 10.25], [-1.632, -2.734, 10.251], [-4.783, -4.6, 10.358], [-7.936, -4.675, 10.741], [-3.14, -7.288, 10.741], [-3.278, -1.832, 10.746], [-1.661, -4.626, 10.696], [-6.366, -7.289, 10.696], [-7.914, -10.166, 10.696], [-4.779, -4.597, 12.186], [-5.46, -2.232, 12.651], [-2.385, -5.186, 12.656], [-6.483, -6.384, 12.656], [-7.969, -8.283, 13.089], [-7.487, -3.009, 13.798], [-4.791, -7.742, 13.8], [-2.049, -3.037, 13.804], [-3.285, -6.085, 14.721], [-4.232, -2.563, 14.719], [-6.812, -5.15, 14.716], [-7.96, -8.273, 15.529], [-5.566, -8.736, 15.981], [-0.797, -3.212, 15.982], [-1.587, -7.366, 15.975], [-1.594, -0.925, 16.466], [-6.294, -3.139, 17.343], [-5.285, -6.638, 17.34], [-2.748, -4.003, 17.351], [-6.41, -9.732, 18.154], [-7.48, -6.212, 18.147], [-2.03, -6.143, 18.139], [-1.579, -0.901, 18.996], [-7.164, -4.114, 19.497], [-4.002, -6.9, 19.495], [-3.16, -2.767, 19.502], [-4.782, -4.601, 19.993], [-1.486, -4.053, 20.826], [-8.487, -10.309, 20.829], [-5.944, -7.708, 20.826], [-7.96, -5.142, 21.623], [-2.712, -7.074, 21.616], [-3.659, -1.562, 21.618]]}}, {"contact_face": "(0001)", "contact_strains_percent": [-1.5, -1.5], "area_angstrom2": 61.6, "formula": "Ga63N63Rh12Se31", "electron_barrier_eV": 2.99, "hole_barrier_eV": 0.16, "interface_energy_J_per_m2": 1.72, "rough_electron_barrier_at_the_opposite_face_eV": 0.17, "k_mesh": [4, 4, 1], "largest_force_eV_per_angstrom": 0.092, "relaxation_settled": true, "thickest_mixed_layer_angstrom": 0.0, "contact_atoms": 43, "contact_atoms_over_3.6_angstrom_from_the_semiconductors": 30, "structure_from_the_learned_potential": {"lattice_angstrom": [[6.377, 5.523, 0.0], [-7.971, 2.761, 0.0], [0.914, -2.0, 37.762]], "species": ["Se", "Rh", "Rh", "Rh", "Se", "Se", "Se", "Rh", "Se", "Se", "Se", "Ga", "Ga", "Ga", "Ga", "Ga", "Ga", "Ga", "N", "N", "N", "N", "N", "N", "N", "Ga", "Ga", "Ga", "Ga", "Ga", "Ga", "Ga", "N", "N", "N", "N", "N", "N", "N", "Ga", "Ga", "Ga", "Ga", "Ga", "Ga", "Ga", "N", "N", "N", "N", "N", "N", "N", "Ga", "Ga", "Ga", "Ga", "Ga", "Ga", "Ga", "N", "N", "N", "N", "N", "N", "N", "Ga", "Ga", "Ga", "Ga", "Ga", "Ga", "Ga", "N", "N", "N", "N", "N", "N", "N", "Ga", "Ga", "Ga", "Ga", "Ga", "Ga", "Ga", "N", "N", "N", "N", "N", "N", "N", "Ga", "Ga", "Ga", "Ga", "Ga", "Ga", "Ga", "N", "N", "N", "N", "N", "N", "N", "Ga", "Ga", "Ga", "Ga", "Ga", "Ga", "N", "N", "N", "N", "N", "Ga", "N", "N", "Ga", "Ga", "Ga", "Ga", "Ga", "Ga", "N", "Ga", "N", "N", "N", "N", "N", "N", "Se", "Rh", "Rh", "Se", "Se", "Se", "Se", "Se", "Se", "Se", "Se", "Rh", "Rh", "Rh", "Se", "Se", "Se", "Se", "Se", "Se", "Se", "Se", "Rh", "Rh", "Rh", "Se", "Se", "Se", "Se", "Se", "Se", "Se"], "cartesian_positions_angstrom": [[-4.07, 4.761, -15.367], [1.528, 1.506, -14.907], [-2.607, 2.834, -14.92], [4.634, 4.385, -14.907], [-0.924, 1.1, -14.216], [-5.105, 2.431, -13.203], [2.434, 4.998, -13.142], [0.065, 5.784, -13.095], [-1.148, 3.659, -13.053], [2.344, 2.615, -12.849], [-2.178, 6.714, -12.727], [-1.58, 2.825, -10.76], [-4.812, 2.753, -10.742], [0.021, 5.54, -10.685], [3.153, 5.499, -10.698], [-3.137, 5.552, -10.67], [-1.632, 8.2, -10.672], [1.581, 2.74, -10.559], [-1.613, 0.942, -10.195], [-3.216, 3.693, -10.138], [-6.423, 3.633, -10.082], [1.621, 6.459, -10.043], [0.01, 3.69, -10.028], [3.216, 3.676, -10.03], [-1.558, 6.412, -9.923], [-3.201, 3.684, -8.122], [-1.6, 0.929, -8.133], [1.6, 6.442, -8.081], [-6.389, 3.658, -8.083], [-0.0, 3.688, -8.066], [3.206, 3.68, -8.06], [-1.582, 6.43, -8.01], [-1.607, 2.76, -7.501], [1.598, 2.748, -7.484], [3.201, 5.527, -7.48], [-4.784, 2.761, -7.481], [-0.021, 0.01, -7.469], [-3.189, 5.503, -7.451], [0.022, 5.517, -7.434], [-4.781, 2.762, -5.506], [-3.19, 5.514, -5.489], [-1.6, 2.759, -5.515], [0.01, 5.52, -5.48], [-0.006, 0.008, -5.497], [1.595, 2.757, -5.506], [3.195, 5.526, -5.505], [-6.376, 3.679, -4.883], [3.186, 3.683, -4.883], [-3.188, 3.675, -4.879], [-1.595, 6.444, -4.881], [-1.596, 0.925, -4.88], [-0.003, 3.672, -4.883], [1.602, 6.445, -4.878], [-6.377, 3.682, -2.917], [3.188, 3.682, -2.917], [-3.188, 3.682, -2.917], [-1.594, 6.443, -2.917], [-1.594, 0.92, -2.917], [0.0, 3.682, -2.917], [1.594, 6.443, -2.917], [-4.783, 2.761, -2.277], [-3.188, 5.522, -2.277], [-1.594, 2.761, -2.277], [0.0, 5.522, -2.277], [0.0, 0.0, -2.277], [1.594, 2.761, -2.277], [3.188, 5.522, -2.277], [-4.783, 2.761, -0.32], [-3.188, 5.522, -0.32], [-1.594, 2.761, -0.32], [0.0, 5.522, -0.32], [0.0, 0.0, -0.32], [1.594, 2.761, -0.32], [3.188, 5.522, -0.32], [-6.377, 3.682, 0.32], [3.188, 3.682, 0.32], [-3.188, 3.682, 0.32], [-1.594, 6.443, 0.32], [-1.594, 0.92, 0.32], [0.0, 3.682, 0.32], [1.594, 6.443, 0.32], [-6.377, 3.682, 2.277], [3.188, 3.682, 2.277], [-3.188, 3.682, 2.277], [-1.594, 6.443, 2.277], [-1.594, 0.92, 2.277], [0.0, 3.682, 2.277], [1.594, 6.443, 2.277], [-4.783, 2.761, 2.917], [-3.188, 5.522, 2.917], [-1.594, 2.761, 2.917], [0.0, 5.522, 2.917], [0.0, 0.0, 2.917], [1.594, 2.761, 2.917], [3.188, 5.522, 2.917], [-4.782, 2.762, 4.876], [-3.195, 5.536, 4.878], [-1.582, 2.763, 4.881], [-0.004, 5.52, 4.877], [-0.004, 0.0, 4.875], [1.602, 2.775, 4.88], [3.187, 5.515, 4.88], [-6.382, 3.688, 5.476], [3.191, 3.685, 5.542], [-3.183, 3.692, 5.479], [-1.597, 6.444, 5.509], [-1.6, 0.916, 5.502], [0.008, 3.686, 5.515], [1.592, 6.438, 5.493], [-3.166, 3.706, 7.428], [-6.388, 3.72, 7.43], [1.584, 6.426, 7.454], [-1.619, 0.908, 7.468], [-1.59, 6.437, 7.477], [0.036, 3.684, 7.504], [-4.776, 2.777, 7.967], [-1.595, 2.759, 8.027], [-1.59, 8.291, 8.062], [1.594, 2.737, 8.148], [-0.008, 5.536, 8.117], [3.174, 3.674, 7.548], [3.167, 5.539, 8.136], [-3.172, 5.514, 8.137], [-4.816, 2.759, 9.866], [-1.477, 2.779, 9.964], [-7.903, 2.823, 10.008], [0.005, 5.476, 10.138], [3.102, 5.514, 10.157], [-3.255, 5.578, 10.128], [3.182, 3.71, 10.681], [1.602, 2.763, 10.29], [-3.158, 3.602, 10.564], [-1.567, 0.936, 10.59], [-0.012, 3.679, 10.649], [1.498, 6.551, 10.673], [-1.631, 6.506, 10.678], [-6.29, 3.597, 10.736], [-3.209, 2.996, 12.348], [-5.564, 2.243, 12.479], [-1.671, 0.964, 12.592], [-1.646, 7.085, 12.55], [1.28, 5.779, 13.831], [-4.618, 5.691, 13.886], [-0.153, 2.285, 13.868], [-5.339, 3.558, 14.591], [-1.466, 4.108, 14.617], [3.497, 6.159, 14.7], [-1.646, 7.307, 15.433], [-0.002, 5.497, 16.021], [3.942, 4.093, 16.037], [0.699, 1.315, 16.037], [1.555, 3.631, 16.475], [1.496, 6.981, 17.326], [-3.519, 4.789, 17.316], [-1.305, 1.963, 17.355], [-1.316, 5.237, 18.12], [-6.374, 3.1, 18.153], [4.385, 5.355, 18.148], [1.552, 3.647, 18.957], [-4.822, 4.565, 19.466], [-0.82, 3.194, 19.506], [2.349, 5.951, 19.454], [-3.214, 2.732, 19.956], [-3.259, 6.032, 20.737], [-0.329, 1.125, 20.857], [0.338, 6.563, 20.82], [-6.078, 4.315, 21.649], [3.216, 4.935, 21.533], [-0.401, 4.46, 21.691]]}, "structure_relaxed_in_r2scan": {"lattice_angstrom": [[6.377, 5.523, 0.0], [-7.971, 2.761, 0.0], [0.842, -1.973, 37.769]], "species": ["Se", "Rh", "Rh", "Rh", "Se", "Se", "Se", "Rh", "Se", "Se", "Se", "Ga", "Ga", "Ga", "Ga", "Ga", "Ga", "Ga", "N", "N", "N", "N", "N", "N", "N", "Ga", "Ga", "Ga", "Ga", "Ga", "Ga", "Ga", "N", "N", "N", "N", "N", "N", "N", "Ga", "Ga", "Ga", "Ga", "Ga", "Ga", "Ga", "N", "N", "N", "N", "N", "N", "N", "Ga", "Ga", "Ga", "Ga", "Ga", "Ga", "Ga", "N", "N", "N", "N", "N", "N", "N", "Ga", "Ga", "Ga", "Ga", "Ga", "Ga", "Ga", "N", "N", "N", "N", "N", "N", "N", "Ga", "Ga", "Ga", "Ga", "Ga", "Ga", "Ga", "N", "N", "N", "N", "N", "N", "N", "Ga", "Ga", "Ga", "Ga", "Ga", "Ga", "Ga", "N", "N", "N", "N", "N", "N", "N", "Ga", "Ga", "Ga", "Ga", "Ga", "Ga", "N", "N", "N", "N", "N", "Ga", "N", "N", "Ga", "Ga", "Ga", "Ga", "Ga", "Ga", "N", "Ga", "N", "N", "N", "N", "N", "N", "Se", "Rh", "Rh", "Se", "Se", "Se", "Se", "Se", "Se", "Se", "Se", "Rh", "Rh", "Rh", "Se", "Se", "Se", "Se", "Se", "Se", "Se", "Se", "Rh", "Rh", "Rh", "Se", "Se", "Se", "Se", "Se", "Se", "Se"], "cartesian_positions_angstrom": [[-4.015, 4.737, -15.363], [1.571, 1.488, -14.9], [-2.522, 2.819, -14.933], [4.69, 4.375, -14.918], [-0.88, 1.069, -14.27], [-5.129, 2.432, -13.216], [2.434, 5.009, -13.162], [0.022, 5.792, -13.088], [-1.07, 3.625, -13.051], [2.341, 2.634, -12.846], [-2.197, 6.71, -12.719], [-1.582, 2.839, -10.78], [-4.827, 2.752, -10.766], [0.01, 5.544, -10.699], [3.136, 5.497, -10.71], [-3.156, 5.563, -10.678], [-1.646, 8.198, -10.691], [1.571, 2.742, -10.574], [-1.626, 0.95, -10.198], [-3.227, 3.698, -10.145], [-6.434, 3.634, -10.083], [1.611, 6.464, -10.044], [0.006, 3.694, -10.02], [3.202, 3.685, -10.02], [-1.569, 6.414, -9.917], [-3.207, 3.686, -8.137], [-1.606, 0.934, -8.149], [1.596, 6.447, -8.09], [-6.396, 3.66, -8.095], [-0.004, 3.692, -8.072], [3.2, 3.685, -8.063], [-1.586, 6.433, -8.014], [-1.614, 2.763, -7.5], [1.594, 2.75, -7.478], [3.199, 5.533, -7.477], [-4.789, 2.766, -7.48], [-0.028, 0.016, -7.468], [-3.194, 5.504, -7.449], [0.021, 5.521, -7.43], [-4.784, 2.763, -5.509], [-3.193, 5.513, -5.491], [-1.604, 2.76, -5.518], [0.008, 5.521, -5.481], [-0.01, 0.01, -5.5], [1.592, 2.757, -5.506], [3.193, 5.528, -5.506], [-6.378, 3.68, -4.886], [3.184, 3.684, -4.887], [-3.19, 3.676, -4.882], [-1.597, 6.446, -4.885], [-1.598, 0.927, -4.882], [-0.006, 3.673, -4.887], [1.601, 6.447, -4.881], [-6.377, 3.682, -2.917], [3.188, 3.682, -2.917], [-3.188, 3.682, -2.917], [-1.594, 6.443, -2.917], [-1.594, 0.92, -2.917], [0.0, 3.682, -2.917], [1.594, 6.443, -2.917], [-4.783, 2.761, -2.277], [-3.188, 5.522, -2.277], [-1.594, 2.761, -2.277], [0.0, 5.522, -2.277], [0.0, 0.0, -2.277], [1.594, 2.761, -2.277], [3.188, 5.522, -2.277], [-4.783, 2.761, -0.32], [-3.188, 5.522, -0.32], [-1.594, 2.761, -0.32], [0.0, 5.522, -0.32], [0.0, 0.0, -0.32], [1.594, 2.761, -0.32], [3.188, 5.522, -0.32], [-6.377, 3.682, 0.32], [3.188, 3.682, 0.32], [-3.188, 3.682, 0.32], [-1.594, 6.443, 0.32], [-1.594, 0.92, 0.32], [0.0, 3.682, 0.32], [1.594, 6.443, 0.32], [-6.377, 3.682, 2.277], [3.188, 3.682, 2.277], [-3.188, 3.682, 2.277], [-1.594, 6.443, 2.277], [-1.594, 0.92, 2.277], [0.0, 3.682, 2.277], [1.594, 6.443, 2.277], [-4.783, 2.761, 2.917], [-3.188, 5.522, 2.917], [-1.594, 2.761, 2.917], [0.0, 5.522, 2.917], [0.0, 0.0, 2.917], [1.594, 2.761, 2.917], [3.188, 5.522, 2.917], [-4.781, 2.762, 4.883], [-3.194, 5.536, 4.885], [-1.583, 2.764, 4.888], [-0.004, 5.52, 4.885], [-0.004, 0.001, 4.883], [1.602, 2.775, 4.888], [3.186, 5.515, 4.887], [-6.381, 3.69, 5.472], [3.192, 3.685, 5.543], [-3.182, 3.693, 5.475], [-1.596, 6.445, 5.507], [-1.601, 0.918, 5.498], [0.01, 3.686, 5.513], [1.592, 6.438, 5.49], [-3.168, 3.705, 7.428], [-6.385, 3.718, 7.429], [1.586, 6.429, 7.454], [-1.618, 0.913, 7.467], [-1.592, 6.439, 7.479], [0.035, 3.686, 7.503], [-4.776, 2.776, 7.964], [-1.593, 2.764, 8.026], [-1.588, 8.296, 8.055], [1.598, 2.74, 8.148], [-0.006, 5.537, 8.112], [3.177, 3.68, 7.552], [3.168, 5.544, 8.144], [-3.173, 5.514, 8.141], [-4.822, 2.759, 9.865], [-1.487, 2.776, 9.966], [-7.907, 2.825, 9.999], [0.006, 5.478, 10.126], [3.11, 5.526, 10.17], [-3.254, 5.572, 10.129], [3.186, 3.711, 10.693], [1.607, 2.757, 10.283], [-3.169, 3.6, 10.582], [-1.556, 0.944, 10.601], [-0.008, 3.677, 10.64], [1.492, 6.548, 10.686], [-1.626, 6.501, 10.672], [-6.293, 3.599, 10.736], [-3.226, 3.012, 12.364], [-5.55, 2.218, 12.476], [-1.704, 0.944, 12.604], [-1.638, 7.048, 12.537], [1.3, 5.782, 13.825], [-4.598, 5.684, 13.889], [-0.166, 2.263, 13.829], [-5.352, 3.542, 14.596], [-1.462, 4.12, 14.6], [3.505, 6.173, 14.741], [-1.635, 7.31, 15.408], [0.007, 5.484, 16.027], [3.952, 4.09, 16.035], [0.694, 1.329, 16.024], [1.556, 3.628, 16.442], [1.504, 6.972, 17.335], [-3.534, 4.78, 17.299], [-1.293, 1.983, 17.352], [-1.318, 5.229, 18.114], [-6.376, 3.107, 18.147], [4.378, 5.365, 18.153], [1.56, 3.647, 18.938], [-4.824, 4.566, 19.464], [-0.816, 3.198, 19.505], [2.348, 5.946, 19.466], [-3.227, 2.729, 19.954], [-3.249, 6.03, 20.705], [-0.349, 1.136, 20.833], [0.34, 6.567, 20.814], [-6.088, 4.296, 21.629], [3.241, 4.939, 21.535], [-0.413, 4.472, 21.689]]}}], "notes_on_the_results": {"notes": ["at hole barriers under 0.55 eV the Fermi level is inside r²SCAN's own valence band, whose holes may hold the barrier up", "the search could add or remove atoms at the chemical potentials given, as if from a reservoir, and the interface energy includes what that gained; had the two crystals been their only source, with pure elements left over, the same cells would give 1.73 J/m², or less if those elements reacted in turn"]}, "run_times": ["structure search with the learned potential PET-MAD, 4 runs (153 to 175 atoms): 692 to 985 s each on 16 vCPUs (AMD EPYC).", "r²SCAN relaxation in our DFT code, 4 runs (153 to 175 atoms): 219 to 388 s each on 16 vCPUs (AMD EPYC).", "r²SCAN single point in our DFT code (175 atoms): 2,543 s on 16 vCPUs (Intel Xeon).", "r²SCAN single point in our DFT code, 3 runs (153 to 170 atoms): 201 to 589 s each on 16 vCPUs (AMD EPYC, Intel Xeon)."]}